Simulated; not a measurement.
{"formula": "La2CoCrO6", "space_group": "P2_1/c", "property": "lattice thermal conductivity", "of": {"temperature_K": 600}, "method": {"name": "the phonons' Boltzmann equation with three-phonon, four-phonon and isotope scattering but none by spins, and wave-like tunnelling between branches, on forces from r²SCAN+U", "program": "The DFT code, phono3py 4.13 and FourPhonon 1.3, with our own scripts for the force constants", "known_error": "In our test of r²SCAN near 300 K on 7 crystals with such strongly damped phonons, it was typically a factor of 1.4 from the measured value, and mostly too low. None of those was a metal or a magnet, or held hydrogen."}, "notes": ["The crystal is taken as perfectly ordered, and any mixing of its elements on one kind of site, as in a solid solution, would usually lower the conductivity, and greatly if their masses differ widely.", "The conductivity is a mean over directions, for the perfect lattice as it is at 0 K, whether or not that survives to this temperature.", "The force constants were fitted to the forces in 70 randomly displaced supercells, with Born charges found by perturbation theory with PBEsol+U, on the crystal as relaxed in that, with a U of 3.32 eV on Co and 2.8 eV on Cr.", "The forces are those of the ferromagnetic state that was calculated, at 0 K. Heat that the spins carry is left out, and so is their scattering of phonons. That scattering would lower the lattice's part, above all where the spins are disordered. In our test at 300 K, MnF₂, MnO and MnTe, and NiO and Fe₂O₃ with a U, came out at 0.7 to 1.4 times their measured conductivities, but Cr₂O₃ at 3.4 times.", "The strongest bonds set the cubic forces' share, which says little of a loosely held atom.", "The carriers' medians are weighted by the heat that each mode carries, and that of the free path needn't be the product of the other two. These medians follow whichever modes still carry the heat, so more scattering can raise them.", "Branches are counted from the lowest at each wavevector.", "The phonons' mesh has 405 wavevectors, and a listed mode's share of the heat is that of all its equivalent wavevectors together. The modes nearest Γ also stand for the longer waves that the mesh misses, so their shares, and those of the lowest frequencies, depend on the mesh.", "Tunnelling between branches is in the conductivity, and is left out of the shares of the heat and of the medians.", "An element's sites are numbered in the order in which the structure lists them.", "The heat capacity and the diffusivity too are the vibrations' alone.", "Wavevectors q are in the reciprocal axes of the conventional cell.", "The remaining notes are on the crystal's structure and ground state.", "In our tests on oxides, the gap in r²SCAN with a U missed measured ones by 0.5 eV on average, and was about as often too wide as too narrow.", "r²SCAN+U can choose the wrong magnetic order, or give one to a crystal that really has none."], "caution": "Some of these results are doubtful; see the notes after them.", "structure": {"cell": {"a": 5.478, "b": 5.437, "c": 9.446, "beta": 125.35}, "sites": [["La", "4e", 0.2453, 0.0202, 0.7495], ["Co", "2a", 0, 0, 0], ["Cr", "2d", 0.5, 0, 0.5], ["O", "4e", 0.1886, 0.228, 0.4656], ["O", "4e", 0.2364, 0.7232, 0.4654], ["O", "4e", 0.3118, 0.0065, 0.2473]], "relaxed_in": "r²SCAN+U (U = 2.3 eV on Co and 1 eV on Cr)", "starting_structure": "a guess, made by putting other elements into another crystal's structure, and relaxing or resizing it with learned potentials"}, "values": {"conductivity_W_per_m_K": 2.9, "conductivity_by_axis_W_per_m_K": {"a": 3.1, "b": 2.9, "c": 2.7}, "principal_conductivities_W_per_m_K": [2.5, 2.9, 3.1], "isotopically_pure_conductivity_W_per_m_K": 2.9, "conductivity_in_100_nm_grains_W_per_m_K": 2.4, "conductivity_by_axis_within_one_100_nm_grain_W_per_m_K": {"a": 2.5, "b": 2.4, "c": 2.2}, "frequency_below_which_heat_is_carried_in_100_nm_grains_cm-1": {"50%": 72, "90%": 319}, "percent_of_heat_by_the_lowest_three_branches_in_100_nm_grains": 60, "lattice_thermal_diffusivity_mm2_per_s": 0.84, "isochoric_heat_capacity_MJ_per_m3_K": 3.38, "heat_carriers": {"median_free_path_nm": 17, "median_speed_km_per_s": 3.1, "median_lifetime_ps": 4.8, "percent_of_heat_capacity_that_carries_half_the_heat": 0.47}, "frequency_below_which_heat_is_carried_cm-1": {"50%": 62, "90%": 292}, "percent_of_heat_by_frequency_cm-1": {"0 to 50": 31, "50 to 100": 42, "100 to 150": 5, "150 to 200": 3, "200 to 250": 5, "250 to 300": 5, "300 to 350": 3, "350 to 400": 2, "over 400": 4}, "percent_of_heat_by_branch": {"1": 24, "2": 27, "3": 17, "4": 2, "5": 4, "6": 1, "7 to 60": 25}, "modes_that_carry_the_most_heat": [{"branch": 3, "at": "q = (1/9, 0, −1/5)", "equivalent_wavevectors": 2, "frequency_cm-1": 52, "speed_km_per_s": 6.4, "lifetime_ps": 13, "percent_of_heat": 4.0}, {"branch": 3, "at": "q = (1/9, 0, 0)", "equivalent_wavevectors": 2, "frequency_cm-1": 55, "speed_km_per_s": 6.2, "lifetime_ps": 12, "percent_of_heat": 3.6}, {"branch": 1, "at": "q = (0, 1/9, 0)", "equivalent_wavevectors": 2, "frequency_cm-1": 24, "speed_km_per_s": 3.5, "lifetime_ps": 32, "percent_of_heat": 2.6}, {"branch": 2, "at": "q = (0, 0, 1/5)", "equivalent_wavevectors": 2, "frequency_cm-1": 31, "speed_km_per_s": 3.5, "lifetime_ps": 26, "percent_of_heat": 2.5}, {"branch": 1, "at": "q = (1/9, 1/9, −1/5)", "equivalent_wavevectors": 4, "frequency_cm-1": 36, "speed_km_per_s": 3.3, "lifetime_ps": 17, "percent_of_heat": 2.3}, {"branch": 3, "at": "q = (0, 1/9, 0)", "equivalent_wavevectors": 2, "frequency_cm-1": 43, "speed_km_per_s": 5.9, "lifetime_ps": 9.7, "percent_of_heat": 2.2}, {"branch": 2, "at": "q = (1/9, 0, −1/5)", "equivalent_wavevectors": 2, "frequency_cm-1": 29, "speed_km_per_s": 3.6, "lifetime_ps": 22, "percent_of_heat": 2.1}, {"branch": 3, "at": "q = (1/9, 1/9, −1/5)", "equivalent_wavevectors": 4, "frequency_cm-1": 66, "speed_km_per_s": 5.7, "lifetime_ps": 5.2, "percent_of_heat": 2.1}], "heat_capacity_weighted_anharmonic_linewidth_percent_of_frequency": 4.7, "cubic_forces_at_classical_thermal_displacements_percent_of_harmonic": 21, "four_phonon_percent_of_heat_carrying_phonons_scattering": 14, "tunnelling_percent_of_conductivity": 23}, "ground_state": {"method": "r²SCAN+U", "program": "dft", "energy_above_hull_meV_per_atom": 0, "magnetic_order": "ferromagnetic"}, "notes_on_the_results": {"notes": ["The direction of the lowest principal value lies 2° from the normal to a and b.", "The conductivity would be 14% higher without four-phonon scattering, and 1% lower in the relaxation-time approximation.", "Our own correction for the longest sound waves, which phono3py's mesh samples poorly, gives 13% of the conductivity.", "The grains' walls are taken to scatter every phonon. The conductivity in grains includes 0.65 W/(m K) of tunnelling, which was calculated again with the walls' scattering added to the modes' widths. The values by axis within one grain include tunnelling.", "Tunnelling isn't calculated again for the mean values without four-phonon scattering and with one isotope of each element, but is held at 0.64 W/(m K).", "By the fitted force constants, the lowest optical mode at Γ is 73 cm⁻¹, moving the atoms mostly along b, with 79% of its kinetic energy on La and 21% on O (10% on O2 and 10% on O1); and the lowest mode of the waves that double the cell, at q = (0, 0, 1/2), is 61 cm⁻¹, moving the atoms mostly along b, with 74% of its kinetic energy on La and 19% on O. A mode can be low because its atoms are heavy, so these shares needn't show which atom is held most loosely.", "At 600 K its phonons are strongly damped. Heat then also shifts their frequencies, which is left out, and can change the value by a third or more.", "A separate calculation of its harmonic spectrum, by frozen waves, found no imaginary mode at its own wavevectors."]}, "run_times": {"this_property": ["Drawing of randomly displaced supercells: 2 s on 4 vCPUs (Intel Xeon).", "r²SCAN+U single point, 74 runs (spin-polarised): from 34 s (60 atoms, 12 k-points) to 4.7 min (100 atoms, 18 k-points) on 16 vCPUs, summing to 2.1 h.", "PBEsol+U single point (20 atoms, 36 k-points, spin-polarised): 20 s on 4 vCPUs (AMD EPYC).", "PBEsol+U single point (20 atoms, 200 k-points, spin-polarised): 19 s on 16 vCPUs (AMD EPYC).", "PBEsol+U relaxation (20 atoms, 36 k-points, spin-polarised, 6 steps): 14 s on 16 vCPUs (AMD EPYC).", "PBEsol+U single point with band energies, 2 runs (20 atoms, 200 k-points, spin-polarised): 24 s (bands at 40 k-points) and 30 s (bands at 97 k-points) on 16 vCPUs (AMD EPYC).", "PBEsol+U DFPT permittivity and Born charges with their ground state (20 atoms, 96 k-points, further k-points of its own for the field's response, spin-polarised): 91 s on 16 vCPUs (AMD EPYC).", "phono3py and FourPhonon, phonon Boltzmann transport with three-phonon scattering and randomly sampled four-phonon processes, after a fit of force constants to given forces (20 atoms, 405 three-phonon q-points): 8.2 min on 16 vCPUs (AMD EPYC).", "Together these used 37 vCPU-hours."]}}